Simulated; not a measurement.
{"formula": "Sr3FeSbO7", "space_group": "I4mm", "property": "refractive index and optical absorption", "method": {"name": "r²SCAN+U by independent particles, moved to HSE06's gap, without excitons, local fields, phonons or spin–orbit coupling", "program": "dft", "known_error": "We have no test on magnets, and in our tests on 54 other crystals with direct gaps over 1.2 eV, it missed the refractive index measured below the gap by 3% on average."}, "notes": ["In a magnet one shift for all transitions is crude, and those within an ion's own shell, which colour many such crystals, are missing. If p, d or f levels of Sb form a band edge, spin–orbit coupling mixes them, which can brighten a weak or forbidden transition, though not one that parity forbids, and can shrink the spread between polarisations.", "The onsets share the error of HSE06's gap. In our tests on 44 magnetic insulators of 3d metals, HSE06 missed the measured gap, mostly an edge of absorption, by 0.7 eV on average, and was usually too wide.", "The remaining notes are on the crystal's structure and ground state.", "In our tests on oxides, the gap in r²SCAN with a U missed measured ones by 0.5 eV on average, and was about as often too wide as too narrow.", "r²SCAN+U can choose the wrong magnetic order, or give one to a crystal that really has none."], "caution": "Some of these results are doubtful; see the notes after them.", "values": {"refractive_index_at_long_wavelengths": 1.95, "electronic_permittivity": 3.81, "refractive_index_at_589_nm": 2.0, "refractive_index_at_589_nm_by_polarisation": {"across c": 2.01, "along c": 1.99}, "birefringence_at_long_wavelengths": 0.008, "birefringence_at_589_nm": 0.014, "abbe_number": null, "onset_of_direct_absorption_at_1_per_μm_eV": 3.54, "onset_above_band_gap_eV": 1.04, "onset_of_direct_absorption_at_10_per_μm_eV": 4.45, "direct_absorption_at_589_nm_per_μm": 0, "efficiency_of_an_ideal_solar_cell_0.5_μm_thick_by_direct_absorption_percent": 0.8}, "structure": {"cell": {"a": 3.942, "c": 21.156}, "sites": [["Sr", "2a", 0, 0, 0], ["Sr", "2a", 0, 0, 0.1647], ["Sr", "2a", 0, 0, 0.3718], ["Fe", "2a", 0, 0, 0.5752], ["Sb", "2a", 0, 0, 0.7806], ["O", "2a", 0, 0, 0.4826], ["O", "2a", 0, 0, 0.6905], ["O", "2a", 0, 0, 0.8748], ["O", "4b", 0, 0.5, 0.085], ["O", "4b", 0, 0.5, 0.2858]], "relaxed_in": "r²SCAN+U (U = 2.5 eV on Fe)", "starting_structure": "a calculated one, made by putting other elements into a structure from the Materials Project or the Crystallography Open Database and relaxing it with the learned potential PET-OMat"}, "ground_state": {"method": "r²SCAN+U", "program": "dft", "energy_above_hull_meV_per_atom": 36, "magnetic_order": "antiferromagnetic"}, "notes_on_the_results": {"notes": ["Every transition is moved up by 0.95 eV, which makes the least direct gap 3.15 eV, as in HSE06. The band gap in HSE06 is 2.50 eV, and without phonons nothing is absorbed between the two.", "The transition across r²SCAN+U's least direct gap is forbidden or nearly so: its Kane energy 2|p|²/m is under 0.01 eV. The first transition at that point whose mean Kane energy is 1 eV or more lies 1.60 eV higher.", "Direct absorption that is under 1 per μm, but can still matter in a thick piece, begins at the least direct gap of 3.15 eV.", "Some polarisation reaches 1 per μm at 3.45 eV, and each has done so by 3.52 eV. But they don't all reach it at once until 3.71 eV. By axis, it is first reached at 3.45 eV across c and 3.51 eV along c.", "Up to 10 eV, the mean ε₂, smoothed, has peaks of 3.6 at 5.2 eV and 3.3 at 8.2 eV.", "The mean index rises by 0.0415 from 656 to 486 nm, for an Abbe number of 24.2, which doesn't count, since with phonons the crystal would absorb some of that light across its indirect gap.", "Sunlight (AM1.5G) offers 6.2 mA/cm² above the band gap of 2.50 eV, of which a film 500 nm thick on a mirror, with no reflection at its front, absorbs 0.4 by direct transitions. With only the radiative loss of a perfect absorber with that gap, a film's efficiency would be 0.8%. With so indirect a gap a real film also absorbs with a phonon's help, as silicon does, and could be far more efficient."]}, "run_times": {"this_property": ["HSE06 single point with band energies (24 atoms, 20 k-points, bands at 4 k-points, spin-polarised): 78 s on 16 vCPUs (Intel Xeon).", "r²SCAN+U single point with independent-particle optics, 2 runs (24 atoms, 128 k-points, spin-polarised): 89 s (1 k-point for the optics, 75 empty bands) and 71 min (111 empty bands) on 16 vCPUs (AMD EPYC).", "Together these used 20 vCPU-hours."]}}